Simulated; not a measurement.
{"formula": "Rb2B10O14(OH)4·H2O", "space_group": "P-1", "property": "effective masses", "method": {"name": "r²SCAN without spin–orbit coupling or phonons, as the bare bands' conductivity masses, averaged over each edge's carriers at 300 K", "program": "The DFT code and BoltzTraP2 26.3.1", "known_error": "We have no test on bands as narrow as its holes', whose masses depend strongly on the functional, and whose real carriers often hop as small polarons, while in our tests the electrons' masses of 12 semiconductors were 8% off HSE06's."}, "notes": ["A carrier's mass is the harmonic mean over directions.", "The distance to the next band is the least at one k-point, among the states within 0.1 eV of the edge.", "A density-of-states mass gives the effective density of states at 300 K, and can lie under the conductivity mass where a band isn't parabolic.", "Coordinates of k are in the reciprocal axes of the conventional cell.", "The remaining notes are on the crystal's structure and ground state.", "The gap in r²SCAN is typically 20 to 30% too narrow, by our tests."], "caution": "The crystal's structure or ground state is in some doubt; see the notes after the results.", "values": {"electron_mass_mₑ": 0.57, "electron_masses_by_direction_mₑ": {"at 14° from a": 0.53, "at 14° from b": 0.56, "at 5° from the normal to the ab plane": 0.64}, "electron_density_of_states_mass_mₑ": 0.57, "effective_density_of_conduction_states_at_300_K_per_cm3": 1.1e+19, "conduction_bottom_at": "Γ", "distance_to_the_next_conduction_band_eV": 0.75, "hole_mass_mₑ": 14, "hole_masses_by_direction_mₑ": {"at 7° from [110]": 8.5, "at 13° from [1−10]": 14, "at 13° from the normal to the ab plane": 33}, "hole_density_of_states_mass_mₑ": 9.6, "effective_density_of_valence_states_at_300_K_per_cm3": 7.5e+20, "valence_top_at": "zone-boundary point k = (0.5, 0, −0.5)", "distance_to_the_next_valence_band_eV": 0.0}, "structure": {"cell": {"a": 7.602, "b": 9.236, "c": 12.104, "alpha": 99.62, "beta": 106.99, "gamma": 91.56}, "sites": [["Rb", "2i", 0.0097, 0.4564, 0.2426], ["Rb", "2i", 0.4026, 0.2087, 0.7092], ["H", "2i", 0.0861, 0.8272, 0.5934], ["H", "2i", 0.1207, 0.3694, 0.4984], ["H", "2i", 0.2824, 0.8503, 0.7758], ["H", "2i", 0.1464, 0.9742, 0.7794], ["H", "2i", 0.2406, 0.1133, 0.1312], ["H", "2i", 0.3596, 0.9158, 0.0225], ["B", "2i", 0.0838, 0.146, 0.9738], ["B", "2i", 0.0871, 0.8415, 0.4334], ["B", "2i", 0.0973, 0.8392, 0.2307], ["B", "2i", 0.1335, 0.6723, 0.0578], ["B", "2i", 0.2787, 0.0259, 0.3992], ["B", "2i", 0.3108, 0.5431, 0.5588], ["B", "2i", 0.325, 0.4572, 0.0587], ["B", "2i", 0.4626, 0.2564, 0.3995], ["B", "2i", 0.4891, 0.7415, 0.9689], ["B", "2i", 0.4924, 0.6361, 0.7659], ["O", "2i", 0.007, 0.742, 0.9799], ["O", "2i", 0.02, 0.7873, 0.3166], ["O", "2i", 0.0276, 0.7762, 0.5106], ["O", "2i", 0.0512, 0.1054, 0.8569], ["O", "2i", 0.1991, 0.9093, 0.7266], ["O", "2i", 0.1752, 0.7147, 0.1745], ["O", "2i", 0.1899, 0.4425, 0.4738], ["O", "2i", 0.2106, 0.965, 0.4768], ["O", "2i", 0.205, 0.5529, 0.0057], ["O", "2i", 0.2125, 0.0762, 0.0473], ["O", "2i", 0.2422, 0.9598, 0.2861], ["O", "2i", 0.3403, 0.5445, 0.6753], ["O", "2i", 0.3775, 0.4613, 0.1752], ["O", "2i", 0.3838, 0.3541, 0.9831], ["O", "2i", 0.3893, 0.1537, 0.4476], ["O", "2i", 0.4097, 0.2636, 0.2838], ["O", "2i", 0.4026, 0.6452, 0.5195], ["O", "2i", 0.4154, 0.7276, 0.8509], ["O", "2i", 0.4432, 0.8427, 0.0495]], "relaxed_in": "r²SCAN", "starting_structure": "a measured one from the Crystallography Open Database"}, "ground_state": {"method": "r²SCAN", "program": "dft", "energy_above_hull_meV_per_atom": 0, "magnetic_order": "none"}, "notes_on_the_results": {"notes": ["The remaining notes are on the crystal's structure and ground state.", "The crystal's relaxation moved far from the starting structure."]}, "run_times": {"this_property": ["r²SCAN single point with band energies, 6 runs (74 atoms, 12 k-points): from 7 s (bands at 1 k-point) to 96 s (bands at 320 k-points) on 16 vCPUs, summing to 5.5 min.", "BoltzTraP2, band interpolation and Boltzmann transport (74 atoms, 14 bands, 536 irreducible k-points): 5 s on 4 vCPUs (Intel Xeon).", "Together these used 89 vCPU-minutes."]}}